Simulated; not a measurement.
{"material": "amorphous Al₉₀Nb₁₀ oxide", "family": "optical oxide films and glasses", "design": {"base": "Al", "second": "Nb", "second_percent": 10, "third": null, "third_percent": 0, "fourth": null, "fourth_percent": 0}, "nominal_atomic_percent": {"Al": 34.62, "Nb": 3.85, "O": 61.54}, "method": "One cell of this glass, which learned potentials quenched from the melt and DFT then relaxed. One cell's values scatter about the glass's. Springs kept the hot anions from pairing. So fast a quench leaves more disorder than a real glass has, and the composition may really crystallise or unmix. VASP then calculated the cells in r²SCAN+rVV10 at one k-point, without spin. A cell counts as relaxed if no force is over 0.15 eV/Å. A learned potential proposes how the ions follow a strain or a field, and directions in which it slides are pinned. That can leave one cell's modulus a fifth too high. The moduli are Voigt's averages, an upper bound. Neighbours are counted within 1.32 times the cation's usual distance to its three nearest anions, and their means are over the cations. The mean bond length averages each kind of bond's median. The formation energy is from the elements' crystals and molecules, whose runs had their own cutoff and k-meshes, with no correction. The electrons' responses are plain r²SCAN's. The spectrum is of independent electrons on a finer mesh, with the empty bands raised by HSE06's shift. Tauc's line is fitted where α is 30,000 to 200,000 per cm, and no gap is given where it ends well below the cells' lowest transitions. The index is at 633 nm, from ε∞ in a finite field, with that spectrum's dispersion.", "check_against_measurements": {"summary": "Against measurements on dense films and bulk glasses of oxides and oxynitrides, this method's mean error, and its root-mean-square error in a change, were: density 1% low and 5% (45 cases); Young's modulus 18% low and 21% (29 cases); index 1% high and 3% (34 cases); dielectric constant κ 3% low and 37% (76 cases); Tauc gap 13% low and 23% (31 cases, and 1 with no value). Over amorphous materials of all sorts, they were 1% high and 2% for 50 bond lengths, and 1% high and 13% for 53 coordination numbers. No formation energy or thermal conductivity was compared.", "properties": {"density": {"bar": "met", "least_change_taken_as_resolved": "12%"}, "Young's modulus": {"bar": "missed, with an error in a change of 21% (23% among films), against a bar of 11% and 64% for predicting no change", "least_change_taken_as_resolved": "26%"}, "refractive index": {"bar": "missed, with an error in a change of 4.1% among films, against a bar of 3.5% and 19% for predicting no change", "least_change_taken_as_resolved": "7%"}, "dielectric constant κ": {"bar": "missed, with an error in a change of 37% (45% among films), against a bar of 15% and 90% for predicting no change", "least_change_taken_as_resolved": "57%"}, "Tauc gap": {"bar": "missed, with an error in a change of 23%, against a bar of 9% and 39% for predicting no change", "least_change_taken_as_resolved": "26%"}, "mean bond length": {"bar": "missed, with an error in a change of 2.7% among films, against a bar of 2% and 22% for predicting no change", "least_change_taken_as_resolved": "4%"}, "mean coordination number": {"bar": "missed, with an error in a change of 13% (15% among films), against a bar of 10% and 69% for predicting no change", "least_change_taken_as_resolved": "17%"}}}, "atoms_in_the_cell": {"Al": 34, "Nb": 4, "O": 61}, "density_g_per_cm3": 3.422, "youngs_modulus_gpa": 150.109, "mean_coordination": 4.789, "mean_bond_length_angstrom": 1.841, "formation_energy_ev_per_atom": -3.182, "static_dielectric_constant": 9.039, "refractive_index": 1.756, "tauc_gap_ev": 4.507, "bulk_modulus_gpa": 112.7, "shear_modulus_gpa": 58.728, "electronic_dielectric_constant": 3.012, "hse06_gap_between_levels_at_gamma_ev": 4.187, "failures": [], "structure_from_the_learned_potential": {"cubic_cell_side_angstrom": 10.328, "positions_angstrom": {"Al": [[0.548, 6.925, 4.597], [4.717, 3.429, 5.207], [7.415, 2.996, 4.112], [6.173, 5.674, 2.985], [0.361, 9.787, 6.355], [3.929, 4.737, 0.677], [7.976, 0.08, 4.514], [7.834, 5.719, 5.777], [0.815, 8.417, 9.338], [2.989, 0.047, 8.198], [2.859, 8.189, 4.736], [5.951, 7.948, 4.596], [1.172, 1.763, 7.53], [5.141, 8.075, 7.09], [5.476, 5.174, 8.188], [5.206, 0.894, 6.96], [2.062, 6.395, 1.842], [3.624, 7.54, 9.662], [7.274, 4.663, 0.669], [8.181, 4.72, 8.43], [3.627, 3.309, 8.069], [8.968, 2.577, 6.362], [1.647, 4.224, 5.909], [8.107, 9.221, 10.035], [0.032, 5.364, 9.849], [5.786, 8.656, 1.65], [8.34, 8.409, 6.876], [5.33, 0.825, 3.637], [2.921, 3.415, 3.008], [10.322, 3.576, 3.711], [0.233, 6.584, 7.348], [9.416, 6.115, 2.402], [8.33, 1.671, 1.832], [4.343, 1.642, 1.227]], "Nb": [[7.075, 2.046, 9.38], [3.02, 9.447, 1.994], [10.156, 9.381, 2.083], [1.284, 2.203, 0.577]], "O": [[3.935, 1.606, 7.997], [1.262, 10.058, 2.917], [0.927, 6.698, 9.058], [4.342, 7.652, 5.532], [8.885, 2.926, 3.065], [2.531, 8.849, 9.023], [3.001, 3.769, 4.802], [7.349, 8.466, 1.048], [3.029, 6.249, 0.312], [8.583, 5.461, 10.04], [2.797, 0.655, 0.992], [3.188, 3.033, 0.806], [0.054, 8.554, 7.682], [7.908, 1.651, 5.262], [6.353, 9.708, 4.236], [1.927, 0.301, 6.799], [5.433, 1.886, 10.231], [9.192, 6.895, 6.093], [4.135, 2.104, 2.964], [4.768, 4.053, 6.873], [7.895, 2.994, 0.695], [10.238, 5.371, 3.803], [7.837, 8.609, 8.499], [3.564, 9.533, 3.811], [5.048, 10.319, 1.982], [5.884, 4.086, 4.043], [1.329, 5.956, 6.047], [0.628, 3.677, 10.114], [4.495, 9.654, 7.421], [1.632, 1.242, 9.172], [1.699, 8.254, 1.227], [4.771, 6.938, 8.395], [6.669, 8.21, 6.276], [5.451, 7.433, 2.898], [8.769, 0.065, 2.897], [6.908, 6.427, 4.496], [4.307, 8.482, 0.659], [1.268, 2.946, 2.645], [9.013, 9.509, 5.621], [7.885, 0.632, 0.088], [9.797, 7.761, 3.082], [6.776, 1.704, 2.956], [1.218, 8.498, 5.359], [2.103, 7.096, 3.536], [9.849, 5.091, 7.957], [6.665, 1.046, 7.849], [10.153, 1.21, 1.175], [3.135, 5.005, 2.344], [4.107, 4.491, 9.213], [7.043, 5.645, 7.359], [7.82, 5.482, 2.22], [0.404, 5.888, 1.256], [8.369, 2.982, 8.031], [5.601, 5.0, 1.329], [9.983, 1.184, 6.957], [8.179, 4.043, 5.449], [9.888, 9.029, 0.136], [6.59, 4.202, 9.287], [1.988, 3.352, 7.413], [5.078, 1.639, 5.35], [0.298, 3.192, 5.416]]}}, "structure_relaxed_by_dft": {"cubic_cell_side_angstrom": 10.32, "positions_angstrom": {"Al": [[0.537, 6.936, 4.591], [4.711, 3.425, 5.2], [7.407, 2.989, 4.103], [6.165, 5.665, 2.983], [0.363, 9.781, 6.35], [3.924, 4.733, 0.68], [7.967, 0.071, 4.52], [7.836, 5.713, 5.765], [0.814, 8.415, 9.338], [2.996, 0.045, 8.197], [2.86, 8.182, 4.74], [5.953, 7.937, 4.59], [1.174, 1.76, 7.526], [5.156, 8.065, 7.089], [5.472, 5.17, 8.179], [5.211, 0.888, 6.955], [2.059, 6.388, 1.838], [3.617, 7.533, 9.652], [7.271, 4.661, 0.67], [8.178, 4.716, 8.42], [3.627, 3.306, 8.068], [8.959, 2.574, 6.353], [1.65, 4.224, 5.907], [8.09, 9.214, 10.036], [0.033, 5.366, 9.836], [5.778, 8.646, 1.656], [8.348, 8.403, 6.88], [5.317, 0.822, 3.634], [2.915, 3.406, 3.007], [10.308, 3.575, 3.703], [0.242, 6.586, 7.34], [9.404, 6.12, 2.399], [8.316, 1.659, 1.827], [4.337, 1.636, 1.224]], "Nb": [[7.069, 2.05, 9.376], [3.006, 9.434, 2.001], [10.146, 9.383, 2.073], [1.279, 2.205, 0.582]], "O": [[3.939, 1.605, 7.987], [1.265, 10.065, 2.913], [0.937, 6.696, 9.047], [4.345, 7.646, 5.532], [8.877, 2.916, 3.058], [2.53, 8.844, 9.016], [2.997, 3.769, 4.799], [7.353, 8.453, 1.068], [3.028, 6.246, 0.317], [8.575, 5.462, 10.029], [2.793, 0.651, 0.989], [3.181, 3.032, 0.807], [0.043, 8.542, 7.675], [7.897, 1.646, 5.258], [6.346, 9.694, 4.226], [1.929, 0.293, 6.803], [5.422, 1.891, 10.221], [9.197, 6.888, 6.075], [4.115, 2.09, 2.963], [4.771, 4.046, 6.868], [7.894, 2.991, 0.692], [10.236, 5.373, 3.795], [7.816, 8.601, 8.499], [3.569, 9.526, 3.813], [5.035, 10.308, 1.979], [5.879, 4.079, 4.037], [1.344, 5.962, 6.038], [0.622, 3.682, 10.116], [4.502, 9.641, 7.423], [1.632, 1.243, 9.172], [1.671, 8.256, 1.209], [4.77, 6.928, 8.389], [6.678, 8.202, 6.267], [5.436, 7.419, 2.898], [8.757, 0.063, 2.906], [6.907, 6.418, 4.488], [4.307, 8.468, 0.658], [1.261, 2.943, 2.631], [9.011, 9.499, 5.619], [7.861, 0.627, 0.111], [9.778, 7.764, 3.087], [6.761, 1.701, 2.946], [1.217, 8.499, 5.349], [2.109, 7.115, 3.515], [9.845, 5.091, 7.947], [6.667, 1.042, 7.846], [10.136, 1.2, 1.171], [3.125, 4.999, 2.347], [4.109, 4.489, 9.208], [7.041, 5.638, 7.346], [7.813, 5.473, 2.219], [0.399, 5.893, 1.252], [8.375, 2.979, 8.028], [5.596, 4.989, 1.326], [9.977, 1.183, 6.944], [8.18, 4.038, 5.436], [9.872, 9.03, 0.128], [6.591, 4.192, 9.275], [1.99, 3.35, 7.41], [5.07, 1.635, 5.345], [0.302, 3.194, 5.407]]}}, "run_times": ["melt and quench on the learned potential PET-MAD-S 1.6 (with VASP's single points, to correct its pressure), 6 runs (98 to 99 atoms): 4,561 to 5,351 s each on 4 vCPUs (AMD EPYC).", "r²SCAN+rVV10 relaxation in VASP, 6 runs (98 to 99 atoms): 218 to 415 s each on 16 vCPUs (AMD EPYC, Intel Xeon).", "r²SCAN response to a field in VASP, 4 runs (98 to 99 atoms): 583 to 1,264 s each on 16 vCPUs (AMD EPYC, Intel Xeon).", "r²SCAN+rVV10 force constants in VASP, 4 runs (98 to 99 atoms): 360 to 548 s each on 16 vCPUs (AMD EPYC, Intel Xeon).", "r²SCAN+rVV10 elastic constants in VASP, 6 runs (98 to 99 atoms): 562 to 898 s each on 16 vCPUs (AMD EPYC, Intel Xeon).", "HSE06 levels in VASP, 4 runs (98 to 99 atoms): 127 to 207 s each on 16 vCPUs (AMD EPYC, Intel Xeon).", "r²SCAN optical spectrum in VASP, 4 runs (98 to 99 atoms): 271 to 669 s each on 16 vCPUs (AMD EPYC, Intel Xeon)."]}